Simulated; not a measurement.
{"series": "on α-cristobalite SiO₂(101) with 4.9 single silanols per nm²: a precursor of Si binds at O–H and loses Cl as HCl, helped by one MeNH₂ from the gas, which leaves bound to the hydrogen halide", "what_changes": "the rest of the precursor", "about": "These values are gathered from the members' own records, and the series may have further members that aren't given here. A pair of members is compared in the methods that have both. The methods disagree on it if two put it in opposite orders, each by more than any stated margin, and it's otherwise too close to tell if one is within that margin. Signs are counted likewise. A percentage is null where the mean size is within the margin. Agreement between methods doesn't show that they're right.", "quantities": [{"quantity": "the barrier from the lowest earlier minimum on the surface to the saddle, in eV", "methods_and_checks": ["Plane-wave PAW DFT on slabs in VASP 6.6.1, with no zero-point terms. A learned potential proposed the structures, r²SCAN+rVV10 converged them, and any other method is a single point on those. This sort of step missed our check against measurements. Against 4 measured apparent activation energies, of silanes with silica's OH and of water with Al–CH₃, with zero-point terms added, r²SCAN+rVV10 was off by 0.27 eV on average (31% of their mean size), and too low in 2. On the same structures the error was 0.26 eV (30%) in HSE06-D3(BJ), 0.28 eV (33%) in rev-vdW-DF2, 0.48 eV (56%) in RPBE. Of 5 differences over 0.3 eV between those cases, r²SCAN+rVV10 had the right sign in 3, and was off by 0.45 eV (55%) on average. One reference was measured in supercritical CO₂, and one is our slope through two measured rates. No barrier of a metal precursor, or on a nitride, was checked. As a rough test of energies, one molecule's ligand exchanges in r²SCAN+rVV10 released this share of a whole cycle's measured heat, which includes the film's condensation: 72% for Al₂O₃. These checks, and any counts of repeated searches, are from calculations in our DFT code, another code. On our DFT code's structures for 81 cases, VASP's barriers and energies differed from that code's by a mean 0.016 eV in r²SCAN+rVV10 (1.4% of their mean size), by 0.009 eV or less in HSE06-D3(BJ) and RPBE (under 1%), and by 0.031 eV in rev-vdW-DF2 (3%). In the 38 quickest of 64 cases that were repeated whole, r²SCAN+rVV10's values differed by a median 0.013 eV (1%). But three of those searches ended with another path or site, and had values up to fourfold, or 1.5 eV, apart. RPBE has no dispersion term, so can put a state that dispersion binds, as it does a large adsorbed molecule, far too high. The methods' agreement is therefore also counted without it. A value “on a cluster” is a hybrid's on the slab, corrected to the named method on a cluster that is cut from it, and so isn't independent of that hybrid's."], "members": [{"member": "SiCl₄", "r²SCAN+rVV10": 0.47, "CCSD(T) on a cluster": 0.59, "HSE06-D3(BJ)": 0.48, "rev-vdW-DF2": 0.43, "RPBE": 0.62, "ωB97M-V on a cluster": 0.51}, {"member": "SiMeCl₃", "r²SCAN+rVV10": 0.47, "CCSD(T) on a cluster": 0.52, "HSE06-D3(BJ)": 0.54, "rev-vdW-DF2": 0.49, "RPBE": 0.95, "ωB97M-V on a cluster": 0.46}, {"member": "Si₂Cl₆", "note": "Its own record lists a doubt. Its barrier is out of a deeper well, in which a bond has already changed.", "r²SCAN+rVV10": 0.85, "HSE06-D3(BJ)": 0.89, "rev-vdW-DF2": 0.81, "RPBE": 0.98, "ωB97M-V on a cluster": 0.84}], "agreement": {"margin": 0.03, "all methods but CCSD(T) on a cluster and RPBE and ωB97M-V on a cluster": {"on_each_member's_sign": {"agree": 3, "disagree": 0}, "on_each_pair's_order": {"agree": 2, "disagree": 0, "too_close_to_tell": 1}}, "all methods": {"on_each_member's_sign": {"agree": 3, "disagree": 0}, "on_each_pair's_order": {"agree": 1, "disagree": 1, "too_close_to_tell": 1}}, "HSE06-D3(BJ) against r²SCAN+rVV10": {"on_each_member's_sign": {"agree": 3, "disagree": 0}, "on_each_pair's_order": {"agree": 2, "disagree": 0, "too_close_to_tell": 1}, "mean_difference": 0.04, "mean_absolute_difference_as_percent_of_the_mean_size": 6.7, "mean_absolute_difference_in_changes_between_members_as_percent_of_their_mean_size": 15.8}, "rev-vdW-DF2 against r²SCAN+rVV10": {"on_each_member's_sign": {"agree": 3, "disagree": 0}, "on_each_pair's_order": {"agree": 2, "disagree": 0, "too_close_to_tell": 1}, "mean_difference": -0.02, "mean_absolute_difference_as_percent_of_the_mean_size": 5.6, "mean_absolute_difference_in_changes_between_members_as_percent_of_their_mean_size": 15.8}, "RPBE against r²SCAN+rVV10": {"on_each_member's_sign": {"agree": 3, "disagree": 0}, "on_each_pair's_order": {"agree": 1, "disagree": 0, "too_close_to_tell": 2}, "mean_difference": 0.253, "mean_absolute_difference_as_percent_of_the_mean_size": 42.5, "mean_absolute_difference_in_changes_between_members_as_percent_of_their_mean_size": 92.1}, "ωB97M-V on a cluster against r²SCAN+rVV10": {"on_each_member's_sign": {"agree": 3, "disagree": 0}, "on_each_pair's_order": {"agree": 2, "disagree": 0, "too_close_to_tell": 1}, "mean_difference": 0.00667, "mean_absolute_difference_as_percent_of_the_mean_size": 3.4, "mean_absolute_difference_in_changes_between_members_as_percent_of_their_mean_size": 13.2}, "CCSD(T) on a cluster against r²SCAN+rVV10": {"on_each_member's_sign": {"agree": 2, "disagree": 0}, "on_each_pair's_order": {"agree": 0, "disagree": 0, "too_close_to_tell": 1}, "mean_difference": 0.085, "mean_absolute_difference_as_percent_of_the_mean_size": 18.1, "mean_absolute_difference_in_changes_between_members_as_percent_of_their_mean_size": null}}}, {"quantity": "the largest rise on the whole way from the reactants to the products, any desorption included, in eV", "methods_and_checks": ["Plane-wave PAW DFT on slabs in VASP 6.6.1, with no zero-point terms. A learned potential proposed the structures, r²SCAN+rVV10 converged them, and any other method is a single point on those. This sort of step missed our check against measurements. Against 4 measured apparent activation energies, of silanes with silica's OH and of water with Al–CH₃, with zero-point terms added, r²SCAN+rVV10 was off by 0.27 eV on average (31% of their mean size), and too low in 2. On the same structures the error was 0.26 eV (30%) in HSE06-D3(BJ), 0.28 eV (33%) in rev-vdW-DF2, 0.48 eV (56%) in RPBE. Of 5 differences over 0.3 eV between those cases, r²SCAN+rVV10 had the right sign in 3, and was off by 0.45 eV (55%) on average. One reference was measured in supercritical CO₂, and one is our slope through two measured rates. No barrier of a metal precursor, or on a nitride, was checked. As a rough test of energies, one molecule's ligand exchanges in r²SCAN+rVV10 released this share of a whole cycle's measured heat, which includes the film's condensation: 72% for Al₂O₃. These checks, and any counts of repeated searches, are from calculations in our DFT code, another code. On our DFT code's structures for 81 cases, VASP's barriers and energies differed from that code's by a mean 0.016 eV in r²SCAN+rVV10 (1.4% of their mean size), by 0.009 eV or less in HSE06-D3(BJ) and RPBE (under 1%), and by 0.031 eV in rev-vdW-DF2 (3%). In the 38 quickest of 64 cases that were repeated whole, r²SCAN+rVV10's values differed by a median 0.013 eV (1%). But three of those searches ended with another path or site, and had values up to fourfold, or 1.5 eV, apart. RPBE has no dispersion term, so can put a state that dispersion binds, as it does a large adsorbed molecule, far too high. The methods' agreement is therefore also counted without it. A value “on a cluster” is a hybrid's on the slab, corrected to the named method on a cluster that is cut from it, and so isn't independent of that hybrid's."], "members": [{"member": "SiCl₄", "r²SCAN+rVV10": 1.58, "CCSD(T) on a cluster": 1.63, "HSE06-D3(BJ)": 1.57, "rev-vdW-DF2": 1.51, "RPBE": 0.62, "ωB97M-V on a cluster": 1.69}, {"member": "SiMeCl₃", "r²SCAN+rVV10": 1.23, "CCSD(T) on a cluster": 1.23, "HSE06-D3(BJ)": 1.17, "rev-vdW-DF2": 1.12, "RPBE": 0.95, "ωB97M-V on a cluster": 1.29}, {"member": "Si₂Cl₆", "note": "Its own record lists a doubt. Its barrier is out of a deeper well, in which a bond has already changed.", "r²SCAN+rVV10": 1.64, "HSE06-D3(BJ)": 1.7, "rev-vdW-DF2": 1.59, "RPBE": 0.98, "ωB97M-V on a cluster": 1.78}], "agreement": {"margin": 0.03, "all methods but CCSD(T) on a cluster and RPBE and ωB97M-V on a cluster": {"on_each_member's_sign": {"agree": 3, "disagree": 0}, "on_each_pair's_order": {"agree": 3, "disagree": 0}}, "all methods": {"on_each_member's_sign": {"agree": 3, "disagree": 0}, "on_each_pair's_order": {"agree": 1, "disagree": 1, "too_close_to_tell": 1}}, "HSE06-D3(BJ) against r²SCAN+rVV10": {"on_each_member's_sign": {"agree": 3, "disagree": 0}, "on_each_pair's_order": {"agree": 3, "disagree": 0}, "mean_difference": -0.00333, "mean_absolute_difference_as_percent_of_the_mean_size": 2.9, "mean_absolute_difference_in_changes_between_members_as_percent_of_their_mean_size": 29.3}, "rev-vdW-DF2 against r²SCAN+rVV10": {"on_each_member's_sign": {"agree": 3, "disagree": 0}, "on_each_pair's_order": {"agree": 3, "disagree": 0}, "mean_difference": -0.0767, "mean_absolute_difference_as_percent_of_the_mean_size": 5.2, "mean_absolute_difference_in_changes_between_members_as_percent_of_their_mean_size": 14.6}, "RPBE against r²SCAN+rVV10": {"on_each_member's_sign": {"agree": 3, "disagree": 0}, "on_each_pair's_order": {"agree": 1, "disagree": 1, "too_close_to_tell": 1}, "mean_difference": -0.633, "mean_absolute_difference_as_percent_of_the_mean_size": 42.7, "mean_absolute_difference_in_changes_between_members_as_percent_of_their_mean_size": 165.9}, "ωB97M-V on a cluster against r²SCAN+rVV10": {"on_each_member's_sign": {"agree": 3, "disagree": 0}, "on_each_pair's_order": {"agree": 3, "disagree": 0}, "mean_difference": 0.103, "mean_absolute_difference_as_percent_of_the_mean_size": 7.0, "mean_absolute_difference_in_changes_between_members_as_percent_of_their_mean_size": 19.5}, "CCSD(T) on a cluster against r²SCAN+rVV10": {"on_each_member's_sign": {"agree": 2, "disagree": 0}, "on_each_pair's_order": {"agree": 1, "disagree": 0}, "mean_difference": 0.025, "mean_absolute_difference_as_percent_of_the_mean_size": 1.8, "mean_absolute_difference_in_changes_between_members_as_percent_of_their_mean_size": 14.3}}}, {"quantity": "the saddle's energy from the gas, in eV", "methods_and_checks": ["Plane-wave PAW DFT on slabs in VASP 6.6.1, with no zero-point terms. A learned potential proposed the structures, r²SCAN+rVV10 converged them, and any other method is a single point on those. This sort of step missed our check against measurements. Against 4 measured apparent activation energies, of silanes with silica's OH and of water with Al–CH₃, with zero-point terms added, r²SCAN+rVV10 was off by 0.27 eV on average (31% of their mean size), and too low in 2. On the same structures the error was 0.26 eV (30%) in HSE06-D3(BJ), 0.28 eV (33%) in rev-vdW-DF2, 0.48 eV (56%) in RPBE. Of 5 differences over 0.3 eV between those cases, r²SCAN+rVV10 had the right sign in 3, and was off by 0.45 eV (55%) on average. One reference was measured in supercritical CO₂, and one is our slope through two measured rates. No barrier of a metal precursor, or on a nitride, was checked. As a rough test of energies, one molecule's ligand exchanges in r²SCAN+rVV10 released this share of a whole cycle's measured heat, which includes the film's condensation: 72% for Al₂O₃. These checks, and any counts of repeated searches, are from calculations in our DFT code, another code. On our DFT code's structures for 81 cases, VASP's barriers and energies differed from that code's by a mean 0.016 eV in r²SCAN+rVV10 (1.4% of their mean size), by 0.009 eV or less in HSE06-D3(BJ) and RPBE (under 1%), and by 0.031 eV in rev-vdW-DF2 (3%). In the 38 quickest of 64 cases that were repeated whole, r²SCAN+rVV10's values differed by a median 0.013 eV (1%). But three of those searches ended with another path or site, and had values up to fourfold, or 1.5 eV, apart. RPBE has no dispersion term, so can put a state that dispersion binds, as it does a large adsorbed molecule, far too high. The methods' agreement is therefore also counted without it. A value “on a cluster” is a hybrid's on the slab, corrected to the named method on a cluster that is cut from it, and so isn't independent of that hybrid's."], "members": [{"member": "SiCl₄", "r²SCAN+rVV10": -0.9, "CCSD(T) on a cluster": -0.79, "HSE06-D3(BJ)": -0.92, "rev-vdW-DF2": -0.87, "RPBE": 0.48, "ωB97M-V on a cluster": -0.87}, {"member": "SiMeCl₃", "r²SCAN+rVV10": -0.92, "CCSD(T) on a cluster": -0.79, "HSE06-D3(BJ)": -0.89, "rev-vdW-DF2": -0.85, "RPBE": 0.72, "ωB97M-V on a cluster": -0.86}, {"member": "Si₂Cl₆", "note": "Its own record lists a doubt. Its barrier is out of a deeper well, in which a bond has already changed.", "r²SCAN+rVV10": -1.26, "HSE06-D3(BJ)": -1.31, "rev-vdW-DF2": -1.15, "RPBE": 0.68, "ωB97M-V on a cluster": -1.27}], "agreement": {"margin": 0.03, "all methods but CCSD(T) on a cluster and RPBE and ωB97M-V on a cluster": {"on_each_member's_sign": {"agree": 3, "disagree": 0}, "on_each_pair's_order": {"agree": 2, "disagree": 0, "too_close_to_tell": 1}}, "all methods": {"on_each_member's_sign": {"agree": 0, "disagree": 3}, "on_each_pair's_order": {"agree": 1, "disagree": 1, "too_close_to_tell": 1}}, "HSE06-D3(BJ) against r²SCAN+rVV10": {"on_each_member's_sign": {"agree": 3, "disagree": 0}, "on_each_pair's_order": {"agree": 2, "disagree": 0, "too_close_to_tell": 1}, "mean_difference": -0.0133, "mean_absolute_difference_as_percent_of_the_mean_size": 3.2, "mean_absolute_difference_in_changes_between_members_as_percent_of_their_mean_size": 22.2}, "rev-vdW-DF2 against r²SCAN+rVV10": {"on_each_member's_sign": {"agree": 3, "disagree": 0}, "on_each_pair's_order": {"agree": 2, "disagree": 0, "too_close_to_tell": 1}, "mean_difference": 0.07, "mean_absolute_difference_as_percent_of_the_mean_size": 6.8, "mean_absolute_difference_in_changes_between_members_as_percent_of_their_mean_size": 22.2}, "RPBE against r²SCAN+rVV10": {"on_each_member's_sign": {"agree": 0, "disagree": 3}, "on_each_pair's_order": {"agree": 1, "disagree": 1, "too_close_to_tell": 1}, "mean_difference": 1.65, "mean_absolute_difference_as_percent_of_the_mean_size": 161.0, "mean_absolute_difference_in_changes_between_members_as_percent_of_their_mean_size": 155.6}, "ωB97M-V on a cluster against r²SCAN+rVV10": {"on_each_member's_sign": {"agree": 3, "disagree": 0}, "on_each_pair's_order": {"agree": 2, "disagree": 0, "too_close_to_tell": 1}, "mean_difference": 0.0267, "mean_absolute_difference_as_percent_of_the_mean_size": 3.2, "mean_absolute_difference_in_changes_between_members_as_percent_of_their_mean_size": 19.4}, "CCSD(T) on a cluster against r²SCAN+rVV10": {"on_each_member's_sign": {"agree": 2, "disagree": 0}, "on_each_pair's_order": {"agree": 0, "disagree": 0, "too_close_to_tell": 1}, "mean_difference": 0.12, "mean_absolute_difference_as_percent_of_the_mean_size": 13.2, "mean_absolute_difference_in_changes_between_members_as_percent_of_their_mean_size": null}}}, {"quantity": "the adsorption energy, in eV", "methods_and_checks": ["Plane-wave PAW DFT on slabs in VASP 6.6.1, with no zero-point terms. A learned potential proposed the structures, r²SCAN+rVV10 converged them, and any other method is a single point on those. This sort of step missed our check against measurements. Against 4 measured apparent activation energies, of silanes with silica's OH and of water with Al–CH₃, with zero-point terms added, r²SCAN+rVV10 was off by 0.27 eV on average (31% of their mean size), and too low in 2. On the same structures the error was 0.26 eV (30%) in HSE06-D3(BJ), 0.28 eV (33%) in rev-vdW-DF2, 0.48 eV (56%) in RPBE. Of 5 differences over 0.3 eV between those cases, r²SCAN+rVV10 had the right sign in 3, and was off by 0.45 eV (55%) on average. One reference was measured in supercritical CO₂, and one is our slope through two measured rates. No barrier of a metal precursor, or on a nitride, was checked. As a rough test of energies, one molecule's ligand exchanges in r²SCAN+rVV10 released this share of a whole cycle's measured heat, which includes the film's condensation: 72% for Al₂O₃. These checks, and any counts of repeated searches, are from calculations in our DFT code, another code. On our DFT code's structures for 81 cases, VASP's barriers and energies differed from that code's by a mean 0.016 eV in r²SCAN+rVV10 (1.4% of their mean size), by 0.009 eV or less in HSE06-D3(BJ) and RPBE (under 1%), and by 0.031 eV in rev-vdW-DF2 (3%). In the 38 quickest of 64 cases that were repeated whole, r²SCAN+rVV10's values differed by a median 0.013 eV (1%). But three of those searches ended with another path or site, and had values up to fourfold, or 1.5 eV, apart. RPBE has no dispersion term, so can put a state that dispersion binds, as it does a large adsorbed molecule, far too high. The methods' agreement is therefore also counted without it. A value “on a cluster” is a hybrid's on the slab, corrected to the named method on a cluster that is cut from it, and so isn't independent of that hybrid's."], "members": [{"member": "SiCl₄", "r²SCAN+rVV10": -1.37, "CCSD(T) on a cluster": -1.38, "HSE06-D3(BJ)": -1.39, "rev-vdW-DF2": -1.3, "RPBE": -0.14, "ωB97M-V on a cluster": -1.38}, {"member": "SiMeCl₃", "r²SCAN+rVV10": -1.39, "CCSD(T) on a cluster": -1.31, "HSE06-D3(BJ)": -1.43, "rev-vdW-DF2": -1.34, "RPBE": -0.23, "ωB97M-V on a cluster": -1.32}, {"member": "Si₂Cl₆", "note": "Its own record lists a doubt. Its barrier is out of a deeper well, in which a bond has already changed.", "r²SCAN+rVV10": -1.54, "HSE06-D3(BJ)": -1.6, "rev-vdW-DF2": -1.46, "RPBE": 0.03, "ωB97M-V on a cluster": -1.49}], "agreement": {"margin": 0.03, "all methods but CCSD(T) on a cluster and RPBE and ωB97M-V on a cluster": {"on_each_member's_sign": {"agree": 3, "disagree": 0}, "on_each_pair's_order": {"agree": 2, "disagree": 0, "too_close_to_tell": 1}}, "all methods": {"on_each_member's_sign": {"agree": 2, "disagree": 0, "too_close_to_tell": 1}, "on_each_pair's_order": {"agree": 0, "disagree": 3}}, "HSE06-D3(BJ) against r²SCAN+rVV10": {"on_each_member's_sign": {"agree": 3, "disagree": 0}, "on_each_pair's_order": {"agree": 2, "disagree": 0, "too_close_to_tell": 1}, "mean_difference": -0.04, "mean_absolute_difference_as_percent_of_the_mean_size": 2.8, "mean_absolute_difference_in_changes_between_members_as_percent_of_their_mean_size": 23.5}, "rev-vdW-DF2 against r²SCAN+rVV10": {"on_each_member's_sign": {"agree": 3, "disagree": 0}, "on_each_pair's_order": {"agree": 2, "disagree": 0, "too_close_to_tell": 1}, "mean_difference": 0.0667, "mean_absolute_difference_as_percent_of_the_mean_size": 4.7, "mean_absolute_difference_in_changes_between_members_as_percent_of_their_mean_size": 17.6}, "RPBE against r²SCAN+rVV10": {"on_each_member's_sign": {"agree": 2, "disagree": 0, "too_close_to_tell": 1}, "on_each_pair's_order": {"agree": 0, "disagree": 2, "too_close_to_tell": 1}, "mean_difference": 1.32, "mean_absolute_difference_as_percent_of_the_mean_size": 92.1, "mean_absolute_difference_in_changes_between_members_as_percent_of_their_mean_size": 241.2}, "ωB97M-V on a cluster against r²SCAN+rVV10": {"on_each_member's_sign": {"agree": 3, "disagree": 0}, "on_each_pair's_order": {"agree": 2, "disagree": 0, "too_close_to_tell": 1}, "mean_difference": 0.0367, "mean_absolute_difference_as_percent_of_the_mean_size": 3.0, "mean_absolute_difference_in_changes_between_members_as_percent_of_their_mean_size": 47.1}, "CCSD(T) on a cluster against r²SCAN+rVV10": {"on_each_member's_sign": {"agree": 2, "disagree": 0}, "on_each_pair's_order": {"agree": 0, "disagree": 0, "too_close_to_tell": 1}, "mean_difference": 0.035, "mean_absolute_difference_as_percent_of_the_mean_size": 3.3, "mean_absolute_difference_in_changes_between_members_as_percent_of_their_mean_size": null}}}, {"quantity": "the reaction energy, in eV", "methods_and_checks": ["Plane-wave PAW DFT on slabs in VASP 6.6.1, with no zero-point terms. A learned potential proposed the structures, r²SCAN+rVV10 converged them, and any other method is a single point on those. This sort of step missed our check against measurements. Against 4 measured apparent activation energies, of silanes with silica's OH and of water with Al–CH₃, with zero-point terms added, r²SCAN+rVV10 was off by 0.27 eV on average (31% of their mean size), and too low in 2. On the same structures the error was 0.26 eV (30%) in HSE06-D3(BJ), 0.28 eV (33%) in rev-vdW-DF2, 0.48 eV (56%) in RPBE. Of 5 differences over 0.3 eV between those cases, r²SCAN+rVV10 had the right sign in 3, and was off by 0.45 eV (55%) on average. One reference was measured in supercritical CO₂, and one is our slope through two measured rates. No barrier of a metal precursor, or on a nitride, was checked. As a rough test of energies, one molecule's ligand exchanges in r²SCAN+rVV10 released this share of a whole cycle's measured heat, which includes the film's condensation: 72% for Al₂O₃. These checks, and any counts of repeated searches, are from calculations in our DFT code, another code. On our DFT code's structures for 81 cases, VASP's barriers and energies differed from that code's by a mean 0.016 eV in r²SCAN+rVV10 (1.4% of their mean size), by 0.009 eV or less in HSE06-D3(BJ) and RPBE (under 1%), and by 0.031 eV in rev-vdW-DF2 (3%). In the 38 quickest of 64 cases that were repeated whole, r²SCAN+rVV10's values differed by a median 0.013 eV (1%). But three of those searches ended with another path or site, and had values up to fourfold, or 1.5 eV, apart. RPBE has no dispersion term, so can put a state that dispersion binds, as it does a large adsorbed molecule, far too high. The methods' agreement is therefore also counted without it. A value “on a cluster” is a hybrid's on the slab, corrected to the named method on a cluster that is cut from it, and so isn't independent of that hybrid's."], "members": [{"member": "SiCl₄", "note": "In RPBE another of its products lies lower.", "r²SCAN+rVV10": -1.14, "HSE06-D3(BJ)": -1.18, "rev-vdW-DF2": -1.04, "RPBE": -0.45}, {"member": "SiMeCl₃", "r²SCAN+rVV10": -1.14, "HSE06-D3(BJ)": -1.2, "rev-vdW-DF2": -1.04, "RPBE": -0.48}, {"member": "Si₂Cl₆", "note": "Its own record lists a doubt. In RPBE another of its products lies lower. Its barrier is out of a deeper well, in which a bond has already changed.", "r²SCAN+rVV10": -1.27, "HSE06-D3(BJ)": -1.34, "rev-vdW-DF2": -1.15, "RPBE": -0.17}], "agreement": {"margin": 0.03, "all methods but RPBE": {"on_each_member's_sign": {"agree": 3, "disagree": 0}, "on_each_pair's_order": {"agree": 2, "disagree": 0, "too_close_to_tell": 1}}, "all methods": {"on_each_member's_sign": {"agree": 3, "disagree": 0}, "on_each_pair's_order": {"agree": 0, "disagree": 2, "too_close_to_tell": 1}}, "HSE06-D3(BJ) against r²SCAN+rVV10": {"on_each_member's_sign": {"agree": 3, "disagree": 0}, "on_each_pair's_order": {"agree": 2, "disagree": 0, "too_close_to_tell": 1}, "mean_difference": -0.0567, "mean_absolute_difference_as_percent_of_the_mean_size": 4.8, "mean_absolute_difference_in_changes_between_members_as_percent_of_their_mean_size": 23.1}, "rev-vdW-DF2 against r²SCAN+rVV10": {"on_each_member's_sign": {"agree": 3, "disagree": 0}, "on_each_pair's_order": {"agree": 2, "disagree": 0, "too_close_to_tell": 1}, "mean_difference": 0.107, "mean_absolute_difference_as_percent_of_the_mean_size": 9.0, "mean_absolute_difference_in_changes_between_members_as_percent_of_their_mean_size": 15.4}, "RPBE against r²SCAN+rVV10": {"on_each_member's_sign": {"agree": 3, "disagree": 0}, "on_each_pair's_order": {"agree": 0, "disagree": 2, "too_close_to_tell": 1}, "mean_difference": 0.817, "mean_absolute_difference_as_percent_of_the_mean_size": 69.0, "mean_absolute_difference_in_changes_between_members_as_percent_of_their_mean_size": 338.5}}}]}